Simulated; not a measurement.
{"formula": "CsK2PaF8", "space_group": "I-4m2", "property": "relaxed structure and formation energy", "method": {"name": "r²SCAN", "program": "dft", "known_error": "On compounds of Pa to Cm in our tests, with or without rVV10, it missed over 50 measured formation enthalpies by 0.07 to 0.08 eV per atom and 147 volumes by 2.2% on average. Its competing phases and elements may have used any of our builds. Put on one zero, their energies agreed within 0.13 meV per atom in nine of ten, but about one magnetic run in fifty ended in another state."}, "notes": ["A learned potential took the relaxation's first steps, and DFT finished it. No distortion of lower symmetry was looked for, except any that an order of spins or orbitals brings, so the crystal may be unstable against one.", "The values with spin–orbit coupling rest on a further run, with no atom moved. All the others leave it out. With Pa to Cm we haven't tested the coupling's effect on the formation energy against measurement, and it can differ much between functionals and between programs.", "The hull is built from a list of measured and predicted phases of these elements, in the same method. Most of those were relaxed by a learned potential and then loosely by DFT, which in a few left the potential's cell as it was.", "In our tests the cohesive energies of Th to Cm missed by up to 1 eV per atom.", "A label such as K1 counts that element's sites, in the structure's order.", "The formation energy is relative to bcc Cs, bcc K, tetragonal Pa and F₂ molecules.", "Our list of phases has no other structure of this formula, so none was compared.", "Few compounds of Pa have been made, so a missing competing phase is likelier than usual.", "Protactinium has no stable isotope, so this crystal is radioactive.", "Where empty 5f levels set the gap, that in r²SCAN can be far narrower than a hybrid functional's, and we haven't tested it against measurement.", "With spin–orbit coupling a gap in r²SCAN is usually too narrow, so it needn't be nearer the real one than the gap without."], "values": {"formation_energy_eV_per_atom": -3.631, "energy_above_hull_meV_per_atom": 27, "cohesive_energy_eV_per_atom": 4.95, "band_gap_eV": 5.02, "gap_is_direct": true, "least_direct_gap_eV": 5.02, "density_g_per_cm3": 4.32, "volume_Å3_per_atom": 19.05, "magnetic_order": "none", "formation_energy_with_spin_orbit_eV_per_atom": -3.64, "band_gap_with_spin_orbit_eV": 4.78, "least_direct_gap_with_spin_orbit_eV": 4.78, "dimensions_of_bonding": 3, "is_polar": false, "nearest_neighbours_Å": {"Pa–F": 2.22, "K–F": 2.75, "Cs–F": 2.89}, "neighbours": {"Cs": "8 F at 2.89 Å [distorted CsF₈ cube]", "K1": "8 F at 2.83 Å [distorted KF₈ cube]", "K2": "8 F at 2.75 Å [distorted KF₈ cube]", "Pa": "8 F at 2.22 Å [PaF₈ cube]", "F": "1 Pa at 2.22 Å, 2 K at 2.75 and 2.83 Å and 1 Cs at 2.89 Å"}, "lowest_mixture_of_other_formulas": [{"formula": "K3PaF8", "space_group": "I4/mmm", "share_of_atoms": 0.667, "formation_energy_eV_per_atom": -3.665, "structure_is_by_analogy": true}, {"formula": "Cs3PaF8", "space_group": "C2/c", "share_of_atoms": 0.333, "formation_energy_eV_per_atom": -3.641, "structure_is_by_analogy": true}], "energy_above_that_mixture_meV_per_atom": 27}, "structure": {"cell": {"a": 6.012, "c": 12.647}, "sites": [["Cs", "2a", 0, 0, 0], ["K", "2b", 0, 0, 0.5], ["K", "2c", 0, 0.5, 0.25], ["Pa", "2d", 0, 0.5, 0.75], ["F", "16j", 0.2081, 0.2815, 0.6491]], "relaxed_in": "r²SCAN", "before_relaxation": {"source": "a calculated one from the Alexandria database", "space_group": "I-4m2", "cell": {"a": 6.108, "c": 12.731}, "sites": [["Cs", "2a", 0, 0, 0], ["K", "2b", 0, 0, 0.5], ["K", "2c", 0, 0.5, 0.25], ["Pa", "2d", 0, 0.5, 0.75], ["F", "16j", 0.2067, 0.284, 0.6489]]}}, "notes_on_the_results": {"notes": ["No moments survive from a start with parallel spins.", "The band gap is direct, at a point near k = (0.44, 0, 0.06). The conduction bands are as low at Γ, to within 0.01 eV. Here k is in the reciprocal axes of the conventional cell."]}, "run_times": {"relaxation_and_ground_state": ["The learned potential PET-MAD, first guess at the structure, which DFT may not use (12 atoms): 21 s on 4 vCPUs (AMD EPYC).", "r²SCAN single point, 3 runs (12 atoms): from 9 s (36 k-points, spin-polarised) to 17 s (200 k-points) on 4 vCPUs (Intel Xeon), summing to 36 s.", "r²SCAN relaxation (12 atoms, 36 k-points, 5 steps): 12 s on 4 vCPUs (Intel Xeon).", "r²SCAN single point with band energies, 2 runs (12 atoms, 36 k-points): 12 s (bands at 40 k-points) and 15 s (bands at 50 k-points) on 4 vCPUs (Intel Xeon).", "r²SCAN+SOC single point with band energies, 2 runs (12 atoms, 32 k-points): 13 s (with a search for the band edges over many further k-points) and 18 s (bands at 10 k-points) on 16 vCPUs (Intel Xeon).", "Together these used 15 vCPU-minutes."]}}